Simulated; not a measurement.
{"formula": "Nb6Mo5Fe", "space_group": "Immm", "property": "relaxed structure and formation energy", "method": {"name": "r²SCAN", "program": "dft", "known_error": "On magnetic metals in our tests, it missed measured formation enthalpies by 0.08 eV per atom and volumes by 2% on average. Its competing phases and elements may have used any of our builds. Put on one zero, their energies agreed within 0.13 meV per atom in nine of ten, but about one magnetic run in fifty ended in another state."}, "notes": ["A learned potential took the relaxation's first steps, and DFT finished it. No distortion of lower symmetry was looked for, except any that an order of spins or orbitals brings, so the crystal may be unstable against one.", "The hull is built from a list of measured and predicted phases of these elements, in the same method. Most of those were relaxed by a learned potential and then loosely by DFT, which in a few left the potential's cell as it was.", "In our tests the cohesive energies of 22 transition metals missed by 0.4 eV per atom on average, and a compound carries its elements' errors in proportion.", "The states at the Fermi level are averaged over about 0.1 eV.", "A label such as Nb1 counts that element's sites, in the structure's order.", "The formation energy is relative to bcc Nb, bcc Mo and ferromagnetic bcc Fe.", "Our list of phases has no other structure of this formula, so none was compared.", "r²SCAN puts the magnetic metals Cr, Fe and Co too low in energy beside many of their compounds, so one that has been made can seem unstable, most of all where that element is among its competing phases. In our tests, the formation energies of CoSb, Co₂P, Zr₂Co, HfCo₂, FeGe, FeSi and Cr₃Si lay about 0.1 to 0.2 eV per atom above measured ones, but those of Pt's alloys with Cr or Fe (CrPt₃, FePt, FePt₃ and Fe₃Pt) lay about as far below.", "r²SCAN can give a metal moments that are too large, or that the real one lacks, and can choose the wrong order."], "caution": "Some of these results are doubtful; see the notes after them.", "values": {"formation_energy_eV_per_atom": -0.08, "energy_above_hull_meV_per_atom": 36, "cohesive_energy_eV_per_atom": 6.03, "band_gap_eV": 0.0, "states_at_fermi_level_per_eV_per_atom": 0.58, "unenhanced_sommerfeld_coefficient_mJ_per_K2_per_mol_of_atoms": 1.37, "density_g_per_cm3": 9.23, "volume_Å3_per_atom": 16.39, "magnetic_order": "antiferromagnetic", "kind_of_order_is_decided_in_this_method": true, "net_moment_μB_per_formula_unit": 0.0, "dimensions_of_bonding": 3, "is_polar": false, "nearest_neighbours_Å": {"Nb–Mo": 2.74, "Nb–Fe": 2.76}, "neighbours": {"Nb1": "6 Mo (2 at 2.74, 2 at 2.77 and 2 at 2.78 Å), 2 Fe at 2.77 Å and 6 Nb (5 at 3.19 and 1 at 3.21 Å)", "Nb2": "1 Fe at 2.76 Å, 7 Mo at 2.76 to 2.81 Å and 6 Nb at 3.19 to 3.22 Å", "Mo1": "8 Nb (4 at 2.76 and 4 at 2.77 Å), 2 Fe at 3.20 Å and 4 Mo at 3.20 Å", "Mo2": "8 Nb (4 at 2.77 and 4 at 2.78 Å) and 6 Mo (4 at 3.20 and 2 at 3.22 Å)", "Mo3": "8 Nb (2 at 2.74, 4 at 2.77 and 2 at 2.81 Å), 2 Fe at 3.18 Å and 4 Mo (2 at 3.20 and 2 at 3.22 Å)", "Fe": "8 Nb (4 at 2.76 and 4 at 2.77 Å) and 6 Mo (4 at 3.18 and 2 at 3.20 Å)"}, "lowest_mixture_of_other_formulas": [{"formula": "Nb5Mo4", "space_group": "P-3m1", "share_of_atoms": 0.6, "formation_energy_eV_per_atom": -0.125, "structure_is_by_analogy": true}, {"formula": "NbMo", "space_group": "Pm-3m", "share_of_atoms": 0.3, "formation_energy_eV_per_atom": -0.13, "structure_is_from": "OQMD"}, {"formula": "NbFe5", "space_group": "F-43m", "share_of_atoms": 0.1, "formation_energy_eV_per_atom": -0.019, "structure_is_from": "Alexandria"}], "energy_above_that_mixture_meV_per_atom": 36}, "structure": {"cell": {"a": 4.522, "b": 6.402, "c": 13.585}, "sites": [["Nb", "4g", 0, 0.2508, 0], ["Nb", "8l", 0, 0.2496, 0.3342], ["Mo", "2b", 0, 0.5, 0.5], ["Mo", "4i", 0, 0, 0.1668], ["Mo", "4j", 0.5, 0, 0.3356], ["Fe", "2c", 0.5, 0.5, 0]], "relaxed_in": "r²SCAN", "before_relaxation": {"source": "a calculated one from the Alexandria database", "space_group": "Immm", "cell": {"a": 4.541, "b": 6.412, "c": 13.659}, "sites": [["Nb", "4g", 0, 0.2528, 0], ["Nb", "8l", 0, 0.2487, 0.3348], ["Mo", "2b", 0, 0.5, 0.5], ["Mo", "4i", 0, 0, 0.1668], ["Mo", "4j", 0.5, 0, 0.3354], ["Fe", "2c", 0.5, 0.5, 0]]}}, "notes_on_the_results": {"notes": ["A non-collinear magnetic order, of which none was calculated, is likely to be lower."]}, "run_times": {"relaxation_and_ground_state": ["The learned potential PET-OMat, first guess at the structure, which DFT may not use (12 atoms): 9 s on 4 vCPUs (AMD EPYC).", "r²SCAN single point, 4 runs (12 atoms): from 14 s (160 k-points, light settings) to 24 s (144 k-points, spin-polarised, light settings) on 4 vCPUs (AMD EPYC), summing to 82 s.", "r²SCAN single point, 15 runs (spin-polarised): from 10 s (12 atoms, 240 k-points, light settings) to 82 s (48 atoms, 80 k-points, light settings) on 16 vCPUs (AMD EPYC), summing to 7.0 min.", "r²SCAN relaxation, 3 runs (spin-polarised): from 22 s (12 atoms, 192 k-points, 5 steps) to 92 s (24 atoms, 240 k-points, 3 steps) on 16 vCPUs (AMD EPYC), summing to 3.1 min.", "r²SCAN single point with band energies (24 atoms, 240 k-points, bands at 172 k-points, spin-polarised): 2.4 min on 16 vCPUs (AMD EPYC).", "Together these used 3.4 vCPU-hours."]}}